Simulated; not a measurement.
{"formula": "Y2MgAg5", "space_group": "I4/mmm", "property": "electric field gradients and quadrupole couplings", "method": {"name": "r²SCAN", "program": "dft", "known_error": "In our tests on 74 crystals, 83 quadrupole couplings of various elements lay typically 10% from the measured ones, and within 25% four times in five, though small ones can be far off."}, "notes": ["The gradients are for atoms at rest. Vzz is the tensor's principal value of largest size. A coupling is the size of eQVzz/h, for the isotope's tabulated quadrupole moment Q (Stone, IAEA, INDC(NDS)-0833, 2021). A site's number counts its element's sites in the structure's order."], "caution": "Some of these results are doubtful; see the notes after them.", "structure": {"cell": {"a": 4.983, "c": 13.402}, "sites": [["Y", "4e", 0, 0, 0.2593], ["Mg", "2a", 0, 0, 0], ["Ag", "2b", 0, 0, 0.5], ["Ag", "8g", 0, 0.5, 0.1105]], "relaxed_in": "r²SCAN", "starting_structure": "a calculated one from the Alexandria database"}, "values": {"sites": {"Y": {"Vzz_1e21_V_per_m2": -1.75, "asymmetry": 0.0}, "Mg": {"Vzz_1e21_V_per_m2": -0.38, "asymmetry": 0.0, "Vzz_axis": "along c", "isotope": "25Mg", "quadrupole_coupling_size_MHz": 1.83, "highest_NQR_line_MHz": 0.55}, "Ag1": {"Vzz_1e21_V_per_m2": 5.24, "asymmetry": 0.0}, "Ag2": {"Vzz_1e21_V_per_m2": -1.76, "asymmetry": 0.46}}}, "ground_state": {"method": "r²SCAN", "program": "dft", "energy_above_hull_meV_per_atom": 89, "magnetic_order": "none"}, "notes_on_the_results": {"notes": ["At Mg, a coarser mesh of k-points changes the gradient by 11%.", "At Y, Ag1 and Ag2, a coarser mesh of k-points may change the gradient by up to a quarter, or by 0.04 × 10²¹ V/m² where it is small."]}, "run_times": {"this_property": ["r²SCAN single point with electric field gradients (8 atoms, 2,304 k-points): 25 s on 16 vCPUs (Intel Xeon).", "r²SCAN single point with electric field gradients (8 atoms, 1,125 k-points): 29 s on 4 vCPUs (Intel Xeon).", "Together these used 8.6 vCPU-minutes."]}}